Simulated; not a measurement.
{"material": "A free film of polar orthorhombic (Pca2₁) HfO2 with (010) faces, 5 layers of cations thick, at its crystal's own lattice, bare", "series": ["A free film of polar orthorhombic (Pca2₁) HfO2 with (010) faces, at its crystal's own lattice, bare. What changes is the thickness.", "A free film of HfO2 with faces that come from the fluorite cube's {100}, 5 layers of cations thick, at its crystal's own lattice, bare. What changes is the phase and its face.", "A free film of a compound in the phase polar orthorhombic (Pca2₁) with (010) faces, 5 layers of cations thick, at its crystal's own lattice, bare. What changes is the compound."], "method": "Plane-wave PAW DFT in VASP 6.6.1, with static nuclei and a 600 eV cutoff, on a neutral periodic film of Hf10O20 with 14 Å of vacuum and a dipole correction. It was cut from the crystal's r²SCAN+rVV10 structure (indexed on a cell of 5.225, 5.015 and 5.038 Å at 90.0°, 90.0° and 90.0°), with a face of 5.038 × 5.225 Å at 90.0°. Energies are on a 2×2 k-mesh that is shifted off Γ. Levels are on a 2×2 one with Γ, which can miss a band's edge, and so are HSE06's energies, as differences from r²SCAN+rVV10's. One-shot HSE06 is HSE06's energy and levels on r²SCAN+rVV10's orbitals, without self-consistency. There is no vibrational energy, substrate or electrode. The learned potential PET-MAD, with an electrostatic term of ours, relaxed 342 arrangements of a face on 1 cut between the layers of cations, with the inside held, and then 28 whole films. It also relaxed 17 starts made from the forms that like films take at another thickness or strain, in a smaller cell or in a like compound. With steps from PET-MAD, r²SCAN+rVV10 relaxed 5 structures, and this is the lowest that keeps the phase. The others ended +0.12, -0.27, -1.26 and -1.64 eV from it. No larger cell was searched, and no other phase unless this film or a like one fell into it. Every atom was free, with no symmetry. The other functionals' values are single points on that structure and on its crystal's. By our own marks, a film keeps its phase if at most a twentieth of its middle layers' bonds break, as few are new, and as vectors they lie within 0.35 Å of the crystal's on average. A bond that moves by over 1.2 Å counts as broken.", "known_errors": ["r²SCAN+rVV10's bare surface energies, as means over Wulff shapes, against 17 measured on oxides, nearly all by calorimetry on powders: 28% off on average (our mark is 25%), and 7 are too large in size; the changes between them are 79% off (mark 50%), and 37 of 49 go the right way. This missed our marks. The measurements disagree too: monoclinic ZrO2 has 3.45 J/m² by its heat of solution (Radha et al., 2009), and 1.93 by that of adsorbing water (Drazin and Castro, 2015).", "r²SCAN+rVV10's shifts of the outer atoms, against 18 from diffraction on TiO2, Al2O3, MgO and ZnO: 64% off on average (our mark is 40%), and 12 are too large in size; 16 of 18 have the right sign. This missed our marks.", "The crystals' ionisation energies in HSE06, one-shot or self-consistent, against 9 from photoemission on oxides and GaN: 7% off on average (our mark is 10%), and 3 are too large in size; the changes between them are 71% off (mark 50%), and 24 of 27 go the right way. This missed our marks.", "A search with twice the effort, from another seed, found a lower form, by over 0.02 J/m², in 0 of 40 bare films that keep their phase. The largest gain was 0.00 J/m², or 0% of their mean surface energy.", "The records give the forms so found, but a film with no such start may have missed as much.", "In PBEsol, Quantum ESPRESSO's energies for each area differ from VASP's by 1.1% on average, in 82 of our bare films.", "On average over the 348 of our bare HfO2 films that had both, one-shot HSE06 differs from self-consistent HSE06 by 0.3% in the energy for each area, +0.05 eV (+0.6%) in the ionisation energy and +0.13 eV (+2.5%) in the gap.", "Another code, our DFT code, with its own PAW files, puts the polar, antipolar and tetragonal crystals' r²SCAN+rVV10 energies over the monoclinic's within 2.1 meV per cation of VASP's, and within 3.5%."], "doubts": ["Some of these results are doubtful; see the notes after them."], "thickness_at_the_crystal's_density_nm": 1.25, "r²SCAN+rVV10_phase": "Of the 28 bonds that its middle has as cut, it has broken 1, and it has made 0 new. As vectors they lie 0.28 Å from the crystal's. The coordination there is 6.2. So it keeps its phase. It is only metastable, as another film that was found lies 1.64 eV a cell (164 meV per cation) lower in r²SCAN+rVV10, at the same lattice. Of the 28 bonds that that one's middle has as cut, it has broken 5, and it has made 3 new. As vectors they lie 0.84 Å from the crystal's. The coordination there is 6.5. So it has left its phase, as it was cut. Of the compound's crystals that we calculated, each turned and strained to fit, the nearest to its middle is monoclinic (P2₁/c), with the atoms a root-mean-square 0.10 Å off, and the next is non-polar orthorhombic (Pbcn), at 0.36 Å.", "energies": {"about": "The film's energy over that of its crystal, for the area of its two faces, so it's their mean.", "surface_energy_J_per_m2": {"r²SCAN+rVV10": 2.403, "r²SCAN": 2.125, "PBEsol": 2.001, "LDA": 2.28, "one-shot HSE06": 1.97, "HSE06": 1.963, "spread_as_percent_of_the_main_value": 18}, "the_compound's_usual_phase": "monoclinic (P2₁/c)", "the_film's_energy_over_that_phase's_crystal_meV_per_cation": {"r²SCAN+rVV10": 834.4, "r²SCAN": 760.0, "PBEsol": 717.4, "LDA": 797.8, "one-shot HSE06": 719.2, "HSE06": 717.6}, "its_own_crystal's_part_of_that_meV_per_cation": {"r²SCAN+rVV10": 44.8, "r²SCAN": 61.7, "PBEsol": 60.0, "LDA": 48.6, "one-shot HSE06": 71.9, "HSE06": 72.4}}, "r²SCAN+rVV10_stress": {"about": "The film's stress beyond its crystal's, as the mean of its two faces. It's positive where a face would shrink, and x is along the cell's first axis.", "surface_stress_N_per_m": {"xx": 0.18, "yy": 4.24, "xy": -3.56}}, "r²SCAN+rVV10_polarisation": {"cations'_mean_shift_against_the_anions_along_x_y_and_the_normal_A": {"in_the_crystal": [-0.287, 0.0, 0.0], "in_the_film's_middle": [-0.208, 0.028, -0.028]}, "about_that_shift": "The film's is the crystal's, plus the mean change in each middle cation's offset from the centre of the 8 anions that are its nearest in the unstrained crystal. ", "that_shift_in_the_middle_along_the_crystal's_as_percent_of_it": 72}, "levels_eV": {"the_top's_vacuum_over_the_bottom's": {"r²SCAN+rVV10": -0.06, "r²SCAN": -0.06, "PBEsol": -0.02, "LDA": -0.03, "HSE06": -0.07}, "about_the_edges": "Against the vacuum beside each face. The film's own edges are its last filled and first empty levels, wherever in the film they lie. The crystal's edges are those of the bulk, placed by the mean potential at the middle layers' cations, so they leave out surface states and confinement.", "the_film's_own_edges": {"r²SCAN+rVV10": {"top": {"ionisation_energy": 7.37, "electron_affinity": 3.32}, "bottom": {"ionisation_energy": 7.44, "electron_affinity": 3.39}, "gap": 4.05}, "one-shot HSE06": {"top": {"ionisation_energy": 8.12, "electron_affinity": 2.85}, "bottom": {"ionisation_energy": 8.18, "electron_affinity": 2.92}, "gap": 5.26}, "HSE06": {"top": {"ionisation_energy": 8.08, "electron_affinity": 2.93}, "bottom": {"ionisation_energy": 8.15, "electron_affinity": 3.0}, "gap": 5.15}}, "the_crystal's_edges": {"r²SCAN+rVV10": {"top": {"ionisation_energy": 7.77, "electron_affinity": 2.76}, "bottom": {"ionisation_energy": 7.84, "electron_affinity": 2.83}, "gap": 5.01}, "one-shot HSE06": {"top": {"ionisation_energy": 8.53, "electron_affinity": 2.25}, "bottom": {"ionisation_energy": 8.59, "electron_affinity": 2.32}, "gap": 6.27}, "HSE06": {"top": {"ionisation_energy": 8.52, "electron_affinity": 2.34}, "bottom": {"ionisation_energy": 8.6, "electron_affinity": 2.41}, "gap": 6.18}}}, "r²SCAN+rVV10_structure": {"about": "Coordinations are Hoppe's effective ones, with their weighted bond lengths. An anion's charge is Bader's, with its hydrogens'. A face's anions are those down to 1.2 Å under its outer layer of cations.", "space_group_within_0.05_A": "P1", "its_cut_leaves_two_like_faces": false, "the_crystal": {"coordination": 6.8, "bond_A": 2.131, "bader_charge_e": 2.66, "anions": ["4 O on 3 cations at 2.10 Å, -1.32 e", "4 O on 4 cations at 2.17 Å, -1.34 e"]}, "layers_of_cations_from_the_top": {"coordination": [5.0, 6.4, 6.2, 6.8, 5.4], "bond_A": [2.063, 2.125, 2.116, 2.128, 2.075], "bader_charge_e": [2.59, 2.66, 2.66, 2.65, 2.57]}, "spacings_between_them_A": [2.633, 2.511, 2.69, 2.253], "their_changes_from_the_crystal's_percent": [-2.0, 7.8, 0.1, -3.2], "each_face's_anions_and_any_foreign_ones_inside": {"top": ["2 O on 2 cations at 2.03 Å, -1.27 e", "1 O on 3 cations at 2.07 Å, -1.30 e", "1 O on 4 cations at 2.24 Å, -1.36 e"], "bottom": ["2 O on 2 cations at 1.98 Å, -1.23 e", "2 O on 4 cations at 2.21 Å, -1.36 e"]}, "cell_A": [[5.038, 0.0, 0.0], [0.0, 5.225, 0.0], [0.0, 0.0, 26.1]], "fractional_positions": {"O": "0.0469 0.2323 0.7317; 0.5151 0.7267 0.7216; 0.5558 0.2393 0.6629; 0.9754 0.7746 0.6543; 0.0348 0.2836 0.6343; 0.4472 0.8108 0.6198; 0.4768 0.2790 0.5563; 0.9162 0.7631 0.5490; 0.9651 0.2539 0.5418; 0.4056 0.7338 0.5212; 0.5726 0.1598 0.4603; 0.0754 0.4084 0.4577; 0.0648 0.8998 0.4315; 0.5813 0.6562 0.4270; 0.4582 0.2781 0.3608; 0.9600 0.2820 0.3603; 0.9467 0.7624 0.3383; 0.4463 0.8049 0.3367; 0.3574 0.3836 0.2687; 0.8564 0.1849 0.2683", "Hf": "0.8088 0.4769 0.6960; 0.2795 0.9885 0.6891; 0.7537 0.0502 0.5983; 0.2092 0.5554 0.5850; 0.7093 0.4918 0.4961; 0.2225 0.0576 0.4949; 0.2040 0.5729 0.3928; 0.7036 0.9861 0.3919; 0.6866 0.4677 0.3066; 0.1869 0.0979 0.3055"}}, "notes_on_the_results": {"doubts": ["Any faces with which it leaves its phase are passed over, so its faces needn't be those that it has at other thicknesses.", "No barrier towards the lower film was calculated, so this one may only rest on a shoulder on the way there."]}, "run_times": ["a crystal's r²SCAN+rVV10 relaxation in VASP, with steps from PET-MAD, 6 runs (12 atoms): 264 to 519 s each on 8 vCPUs (AMD EPYC).", "a search of the faces with the learned potential PET-MAD, 2 runs (30 atoms): 306 to 583 s each on 16 vCPUs (AMD EPYC, Intel Xeon).", "a film's r²SCAN+rVV10 relaxation in VASP, with steps from PET-MAD, 5 runs (30 atoms): 268 to 1,645 s each on 16 vCPUs (AMD EPYC).", "relaxations with the learned potential PET-MAD, 4 runs (30 atoms): 32 to 80 s each on 8 vCPUs (AMD EPYC, Intel Xeon).", "a film's single points in VASP, in r²SCAN+rVV10, r²SCAN, PBEsol and the LDA, with Bader's charges by critic2 (30 atoms): 407 s on 16 vCPUs (AMD EPYC).", "a film's one-shot HSE06 single point in VASP, after one in r²SCAN+rVV10 (30 atoms): 232 s on 16 vCPUs (AMD EPYC).", "a film's HSE06 single point in VASP, after one in r²SCAN+rVV10 (30 atoms): 1,356 s on 16 vCPUs (AMD EPYC).", "a crystal's single points in VASP, in r²SCAN+rVV10, r²SCAN, PBEsol and the LDA, with Bader's charges by critic2, 2 runs (12 atoms): 212 to 257 s each on 8 vCPUs (AMD EPYC).", "a crystal's one-shot HSE06 single point in VASP, after one in r²SCAN+rVV10, 3 runs (12 atoms): 124 to 157 s each on 8 vCPUs (AMD EPYC).", "a crystal's HSE06 single point in VASP, after one in r²SCAN+rVV10 (12 atoms): 361 s on 16 vCPUs (AMD EPYC).", "a crystal's HSE06 single point in VASP, after one in r²SCAN+rVV10, 2 runs (12 atoms): 583 to 599 s each on 32 vCPUs (AMD EPYC).", "a crystal's r²SCAN+rVV10 relaxation in VASP, with steps from PET-MAD, 3 runs (12 to 24 atoms): 415 to 482 s each on 16 vCPUs (AMD EPYC).", "a crystal's single points in VASP, in r²SCAN+rVV10, r²SCAN, PBEsol and the LDA, with Bader's charges by critic2 (12 atoms): 176 s on 16 vCPUs (AMD EPYC)."]}